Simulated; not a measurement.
{"material": "amorphous Mo₇₄Al₂₆", "family": "amorphous metals", "design": {"base": "Mo", "second": "Al", "second_percent": 26, "third": null, "third_percent": 0, "fourth": null, "fourth_percent": 0}, "nominal_atomic_percent": {"Al": 26.0, "Mo": 74.0}, "method": "One cell of this glass, which learned potentials quenched from the melt and DFT then relaxed. One cell's values scatter about the glass's. So fast a quench leaves more disorder than a real glass has, and the composition may really crystallise or unmix. VASP then calculated the cells in r²SCAN at one k-point, without spin. A cell counts as relaxed if no force is over 0.15 eV/Å. For the moduli, our DFT code relaxed the atoms of this cell further, to a tolerance of 0.01 eV/Å, in r²SCAN at one k-point, at VASP's volume and with spin treated as in VASP. No atom moved by more than 0.06 Å. Our DFT code then relaxed the atoms again under each of six strains, at ±1%. A cell gives no moduli if an atom then moves by over 0.15 Å. One k-point is coarse for a metal, so a finer mesh could move the moduli either way. The moduli are Voigt's averages, an upper bound. Neighbours are counted within the mean of their solid-angle shells, and their means are over the atoms. The mean bond length averages each kind of bond's median. The formation energy is from the elements' crystals and molecules, whose runs had their own cutoff and k-meshes, with no correction.", "check_against_measurements": {"summary": "Against measurements on amorphous metals, this method's mean error, and its root-mean-square error in a change, were: density 3% high and 9% (31 cases); Young's modulus 9% low and 17% (58 cases, and 2 with no value). Over amorphous materials of all sorts, they were 1% high and 2% for 50 bond lengths, and 1% high and 13% for 53 coordination numbers. No formation energy or thermal conductivity was compared. Magnetisations were compared almost only for alloys rich in Fe, Co and Ni. The spins start parallel, so a dilute alloy can keep a moment here and really be no ferromagnet, as Co₄₅Y₅₅ did, with 0.12 T. Moduli for which DFT relaxed the atoms under strain, as here, weren't compared with measurements. In those that were, a learned potential proposed how the atoms shift, which relaxes them less fully, and so gives stiffer values. So this record's method is probably further below measured moduli, on average, than that comparison shows.", "properties": {"density": {"bar": "missed, with an error in a change of 9%, against a bar of 5.5% and 80% for predicting no change", "least_change_taken_as_resolved": "10%"}, "Young's modulus": {"bar": "unchecked", "least_change_taken_as_resolved": "22%"}}}, "atoms_in_the_cell": {"Al": 26, "Mo": 74}, "density_g_per_cm3": 8.234, "youngs_modulus_gpa": 144.364, "mean_coordination": 12.54, "mean_bond_length_angstrom": 2.831, "formation_energy_ev_per_atom": 0.108, "bulk_modulus_gpa": 202.18, "shear_modulus_gpa": 52.268, "failures": [], "structure_from_the_learned_potential": {"cubic_cell_side_angstrom": 11.637, "positions_angstrom": {"Al": [[10.025, 5.812, 4.005], [5.22, 1.018, 3.014], [1.495, 4.589, 6.985], [3.947, 6.445, 10.425], [6.869, 9.544, 9.069], [5.859, 7.317, 5.902], [3.245, 2.25, 7.23], [11.592, 2.195, 3.832], [2.132, 3.485, 2.409], [3.845, 11.588, 10.649], [6.18, 3.28, 4.463], [9.309, 9.35, 7.877], [2.505, 8.672, 1.661], [11.598, 10.058, 9.817], [10.179, 2.05, 1.455], [6.669, 7.801, 2.058], [11.108, 6.07, 11.314], [9.859, 1.245, 5.718], [6.912, 10.06, 3.498], [0.307, 10.023, 2.438], [2.65, 6.334, 3.37], [0.277, 9.241, 6.683], [2.393, 11.32, 6.322], [2.116, 7.052, 8.093], [1.23, 3.018, 11.595], [8.619, 5.912, 10.321]], "Mo": [[3.491, 8.832, 6.503], [6.352, 0.312, 10.116], [10.306, 3.61, 10.533], [0.742, 1.907, 6.379], [5.57, 1.967, 0.333], [7.997, 7.701, 4.422], [7.512, 5.208, 2.939], [0.594, 6.803, 5.683], [7.609, 7.137, 7.934], [1.877, 8.904, 4.405], [10.505, 4.026, 6.177], [11.298, 4.429, 1.989], [1.55, 5.122, 9.863], [3.466, 3.945, 5.097], [6.539, 9.809, 6.328], [11.353, 1.009, 10.569], [5.663, 4.729, 6.777], [0.202, 7.098, 2.542], [9.088, 6.893, 1.369], [11.284, 7.646, 8.943], [7.868, 0.109, 7.473], [2.436, 9.692, 8.752], [3.655, 2.403, 9.835], [7.866, 5.277, 5.534], [7.417, 0.786, 4.649], [11.514, 8.543, 0.389], [6.021, 5.202, 9.477], [10.87, 5.211, 8.529], [6.556, 7.518, 10.853], [3.25, 1.432, 1.189], [10.59, 8.539, 4.203], [8.532, 1.421, 11.227], [4.353, 6.925, 1.296], [9.238, 10.237, 5.437], [5.98, 2.423, 8.363], [7.347, 9.733, 0.186], [1.678, 10.761, 0.152], [3.362, 6.33, 5.886], [4.542, 9.121, 10.684], [1.858, 7.909, 10.681], [9.171, 9.3, 2.145], [1.948, 5.811, 0.875], [7.312, 3.343, 10.429], [4.518, 8.432, 3.654], [1.822, 0.5, 8.971], [7.504, 0.138, 1.565], [9.805, 7.068, 6.532], [5.344, 5.836, 3.882], [7.381, 2.556, 2.127], [7.798, 2.709, 6.423], [4.781, 11.129, 8.047], [0.818, 4.567, 4.445], [8.332, 4.513, 8.109], [9.074, 11.17, 9.731], [5.279, 1.257, 6.01], [9.766, 0.06, 3.256], [4.641, 10.71, 4.81], [2.775, 1.63, 4.273], [4.844, 10.44, 1.333], [2.748, 11.0, 3.055], [3.672, 4.693, 8.389], [3.723, 4.115, 0.022], [0.246, 11.297, 4.701], [6.29, 5.272, 0.618], [4.768, 3.779, 2.375], [9.122, 3.223, 3.917], [10.262, 11.007, 0.472], [0.876, 2.773, 8.803], [9.282, 8.535, 10.525], [11.127, 11.624, 7.67], [8.977, 4.361, 0.934], [0.885, 0.92, 1.792], [9.72, 2.118, 8.324], [4.972, 7.684, 8.304]]}}, "structure_relaxed_by_dft": {"cubic_cell_side_angstrom": 11.631, "positions_angstrom": {"Al": [[10.003, 5.872, 4.103], [5.129, 1.095, 3.01], [1.465, 4.641, 7.02], [3.965, 6.428, 10.445], [6.888, 9.523, 8.992], [5.854, 7.384, 5.857], [3.242, 2.232, 7.225], [11.576, 2.226, 3.796], [2.134, 3.481, 2.438], [3.896, 11.577, 10.66], [6.25, 3.324, 4.425], [9.293, 9.346, 7.643], [2.367, 8.591, 1.689], [0.022, 10.058, 9.715], [10.313, 2.16, 1.425], [6.682, 7.856, 2.015], [11.084, 6.069, 11.312], [9.854, 1.308, 5.653], [6.818, 9.968, 3.607], [0.222, 9.986, 2.489], [2.58, 6.408, 3.392], [0.551, 9.314, 6.832], [2.404, 11.345, 6.4], [2.29, 7.064, 8.117], [1.188, 3.049, 11.611], [8.587, 5.846, 10.337]], "Mo": [[3.51, 8.842, 6.474], [6.447, 0.274, 10.132], [10.276, 3.543, 10.631], [0.757, 1.988, 6.344], [5.558, 2.006, 0.244], [8.027, 7.723, 4.422], [7.539, 5.234, 2.9], [0.636, 6.886, 5.745], [7.548, 7.098, 7.927], [1.836, 8.958, 4.427], [10.472, 4.009, 6.173], [11.289, 4.566, 2.094], [1.569, 5.165, 9.878], [3.479, 3.894, 4.964], [6.518, 9.87, 6.328], [11.342, 1.002, 10.532], [5.668, 4.739, 6.783], [0.082, 7.142, 2.553], [8.994, 6.989, 1.189], [11.463, 7.594, 8.852], [7.842, 0.177, 7.478], [2.62, 9.651, 8.867], [3.499, 2.405, 9.831], [7.835, 5.312, 5.577], [7.397, 0.769, 4.556], [11.392, 8.592, 0.34], [6.032, 5.172, 9.486], [10.825, 5.094, 8.662], [6.572, 7.49, 10.808], [3.209, 1.444, 1.156], [10.617, 8.551, 4.479], [8.564, 1.263, 11.41], [4.341, 6.972, 1.321], [9.163, 10.387, 5.25], [5.868, 2.441, 8.452], [7.531, 9.732, 0.03], [1.682, 10.692, 0.136], [3.405, 6.283, 5.863], [4.585, 9.104, 10.707], [1.852, 7.902, 10.719], [9.174, 9.283, 2.288], [1.96, 5.81, 0.885], [7.382, 3.234, 10.466], [4.468, 8.464, 3.553], [1.848, 0.494, 8.976], [7.309, 11.598, 1.609], [9.869, 6.837, 6.779], [5.361, 5.883, 3.849], [7.378, 2.499, 2.084], [7.764, 2.689, 6.431], [4.864, 11.175, 8.008], [0.824, 4.601, 4.487], [8.334, 4.408, 8.179], [9.124, 11.112, 9.647], [5.276, 1.315, 5.978], [9.693, 0.229, 3.098], [4.563, 10.756, 4.816], [2.69, 1.563, 4.327], [4.817, 10.357, 1.406], [2.738, 10.971, 2.932], [3.665, 4.678, 8.398], [3.677, 4.088, 0.077], [0.205, 11.289, 4.736], [6.298, 5.225, 0.585], [4.778, 3.844, 2.38], [9.09, 3.269, 3.914], [10.259, 10.912, 0.454], [0.769, 2.766, 8.781], [9.379, 8.432, 10.208], [11.11, 0.037, 7.582], [8.965, 4.35, 0.989], [0.87, 0.877, 1.798], [9.76, 2.107, 8.286], [5.032, 7.583, 8.31]]}}, "run_times": ["tight r²SCAN relaxation in our DFT code, 4 runs (100 atoms): 24 to 64 s each on 16 vCPUs (AMD EPYC).", "r²SCAN relaxations in our DFT code at a strain of each sign, 24 runs (100 atoms): 50 to 221 s each on 16 vCPUs (AMD EPYC, Intel Xeon)."]}